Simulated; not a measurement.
{"formula": "LiInNpBr6", "space_group": "P-31c", "property": "Bader charges", "method": {"name": "r²SCAN+U (U = 1 eV on Np), with Bader's analysis of the density", "program": "our DFT code", "known_error": "In our tests on over 100 crystals, our DFT code's and VASP's mean charges of an element differed by 0.01 e in the median, and by about 0.3 e at most, in perchlorates, where our DFT code's match a calculation with all the electrons."}, "notes": ["A Bader charge is not an oxidation state: in a salt it's usually smaller, and in an alloy it also counts how the atoms share the space.", "Our own script averages the atoms' charges, and gives any maximum of the density on a bond between two like atoms of a non-metal or metalloid to those atoms.", "The values leave out spin–orbit coupling.", "The remaining notes are on the crystal's structure and ground state.", "The ground state's moments on neptunium are the spins alone, without the orbital moments that spin–orbit coupling brings. The real moments on neptunium, and their order, may be quite different, or they may vanish.", "r²SCAN+U can choose the wrong magnetic order, or give one to a crystal that really has none."], "caution": "The crystal's structure or ground state is in some doubt; see the notes after the results.", "values": {"mean_charges_e": {"Li": 0.92, "In": 0.81, "Np": 2.17, "Br": -0.65}, "mean_basin_volumes_Å3": {"Li": 4.0, "In": 32.1, "Np": 19.7, "Br": 41.4}}, "structure": {"cell": {"a": 7.126, "c": 14.248}, "sites": [["Li", "2c", "1/3", "2/3", 0.25], ["In", "2b", 0, 0, 0], ["Np", "2d", "2/3", "1/3", 0.25], ["Br", "12i", -0.001, 0.3628, 0.6386]], "relaxed_in": "r²SCAN+U (U = 1 eV on Np)", "starting_structure": "a calculated one from the Alexandria database"}, "ground_state": {"method": "r²SCAN+U", "program": "our DFT code", "energy_above_hull_meV_per_atom": 114, "magnetic_order": "antiferromagnetic", "kind_of_order_is_decided_in_this_method": false}, "notes_on_the_results": {"notes": ["The basins leave out 3% of the cell, where the density is under 0.001 electrons per bohr³.", "The remaining notes are on the crystal's structure and ground state.", "The magnetic order is undecided, since the lowest states are too close to rank with confidence. The spins lie 7.1 Å or more apart and hardly couple, so they would be paramagnetic at all but the lowest temperatures.", "The gap depends on the order: in r²SCAN+U and on the same k-points, another state, with a net moment of 3.0 μB per formula unit, has a gap that is 0.07 eV narrower."]}, "run_times": {"this_property": ["Our DFT code, r²SCAN+U single point with Bader charges (18 atoms, 75 k-points, spin-polarised): 1.7 min on 16 vCPUs (Intel Xeon)."]}}